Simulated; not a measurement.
{"formula": "Mg2HfNbN4", "space_group": "P2/m", "property": "electric field gradients and quadrupole couplings", "method": {"name": "r²SCAN", "program": "dft", "known_error": "In our tests on 74 crystals, 83 quadrupole couplings of various elements lay typically 10% from the measured ones, and within 25% four times in five, though small ones can be far off."}, "notes": ["The gradients are for atoms at rest. Vzz is the tensor's principal value of largest size. A coupling is the size of eQVzz/h, for the isotope's tabulated quadrupole moment Q (Stone, IAEA, INDC(NDS)-0833, 2021). A site's number counts its element's sites in the structure's order.", "Spin–orbit coupling is left out, which can move the gradients at and beside Hf. In our tests it moved some heavy elements' by next to nothing, and Bi's in Bi₂Se₃ by over half."], "structure": {"cell": {"a": 5.415, "b": 3.111, "c": 5.428, "beta": 109.21}, "sites": [["Mg", "1a", 0, 0, 0], ["Mg", "1e", 0.5, 0.5, 0], ["Hf", "1f", 0, 0.5, 0.5], ["Nb", "1g", 0.5, 0, 0.5], ["N", "2m", 0.2521, 0, 0.7395], ["N", "2n", 0.2545, 0.5, 0.2578]], "relaxed_in": "r²SCAN", "starting_structure": "a calculated one from the Alexandria database"}, "values": {"sites": {"Mg1": {"Vzz_1e21_V_per_m2": 0.17, "asymmetry": 0.53, "isotope": "25Mg", "quadrupole_coupling_size_MHz": 0.838, "highest_NQR_line_MHz": 0.24}, "Mg2": {"Vzz_1e21_V_per_m2": -0.07, "asymmetry": 0.16, "isotope": "25Mg", "quadrupole_coupling_size_MHz": 0.319, "highest_NQR_line_MHz": 0.095}, "Hf": {"Vzz_1e21_V_per_m2": 1.07, "asymmetry": 0.07, "isotope": "177Hf", "quadrupole_coupling_size_MHz": 87.0, "highest_NQR_line_MHz": 18.6}, "Nb": {"Vzz_1e21_V_per_m2": 2.28, "asymmetry": 0.4, "Vzz_axis": "along b", "isotope": "93Nb", "quadrupole_coupling_size_MHz": 17.7, "highest_NQR_line_MHz": 2.91}, "N1": {"Vzz_1e21_V_per_m2": 0.39, "asymmetry": 0.14, "isotope": "14N", "quadrupole_coupling_size_MHz": 0.194, "highest_NQR_line_MHz": 0.153}, "N2": {"Vzz_1e21_V_per_m2": 0.47, "asymmetry": 0.77, "isotope": "14N", "quadrupole_coupling_size_MHz": 0.231, "highest_NQR_line_MHz": 0.218}}}, "ground_state": {"method": "r²SCAN", "program": "dft", "energy_above_hull_meV_per_atom": 72, "magnetic_order": "none"}, "notes_on_the_results": {"notes": ["By Löwdin's projections, Nb's d orbitals hold 3.65 electrons, and dxy + dx²−y² − (dxz + dyz)/2 − dz² is +0.03, with z along the axis of Vzz. These counts move charge from anions to cations, so they compare only between sites with like neighbours, and to about 0.03 electron. A positive imbalance makes Vzz more positive, but uneven p orbitals, which aren't counted, often outweigh it.", "At Mg1, Mg2, Hf, N1 and N2, a coarser mesh of k-points may change the gradient by up to a quarter, or by 0.04 × 10²¹ V/m² where it is small."]}, "run_times": {"this_property": ["r²SCAN single point with electric field gradients, 2 runs (8 atoms): 11 s (2,000 k-points) and 14 s (4,290 k-points) on 16 vCPUs (AMD EPYC).", "r²SCAN single point (8 atoms, 1,008 k-points): 9 s on 16 vCPUs (AMD EPYC).", "Together these used 9.1 vCPU-minutes."]}}